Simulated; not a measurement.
{"formula": "Y3Mg4Ni4", "space_group": "Immm", "property": "optical response and colour of a metal", "method": {"name": "r²SCAN", "program": "dft", "known_error": "In our tests on 21 metals, its reflectance near 633 nm missed the measured one by 4 percentage points in the median, but by 19 to 28 in copper, TiN and AuAl₂, and in an earlier test by 38 in VN."}, "notes": ["The spectrum is that of independent particles, without local fields or spin–orbit coupling. The free electrons' damping isn't calculated, but taken as 0.1 eV. The transitions between bands are smeared by 0.1 eV, and their lifetimes, which would smooth peaks and dips, are left out.", "A reflectance is a flat surface's at normal incidence, and the colour is that of its mirror reflection in daylight. They and ε are means over polarisations. The film is free-standing and has that mean ε, and the sunlight is AM1.5G. The sphere is far smaller than the wavelength, and a value for a range is a mean over photon energy.", "The lowest plasmon is taken as the first energy at which ε₁ rises through zero with an ε₂ under 2, or under 5 if that zero is sharp. The strongest peak of energy loss can lie far higher. Over 8 eV ε₁ often grazes zero, so the plasmon can be many eV wide, and another zero could have counted. Its energy hasn't been tested against measurement."], "structure": {"cell": {"a": 3.891, "b": 7.836, "c": 13.972}, "sites": [["Y", "2a", 0, 0, 0], ["Y", "4j", 0.5, 0, 0.3821], ["Mg", "8l", 0, 0.3095, 0.3291], ["Ni", "4h", 0, 0.1662, 0.5], ["Ni", "4i", 0, 0, 0.2325]], "relaxed_in": "r²SCAN", "starting_structure": "a calculated one from the Alexandria database"}, "values": {"unscreened_plasma_energy_of_free_electrons_eV": 3.45, "least_unscreened_plasma_energy_over_polarisations_eV": 2.73, "polarisation_of_plasmon_and_onset": "along a", "lowest_plasmon_eV": 11.98, "interband_onset_eV": null, "reflectance_percent": {"450 nm": 63, "550 nm": 59, "633 nm": 63, "650 nm": 64}, "permittivity_at_633_nm": {"ε1": -9.0, "ε2": 17}, "interband_ε2": {"0.5 eV": 89, "0.75 eV": 66, "1 eV": 41, "1.25 eV": 30, "1.5 eV": 27, "2 eV": 16, "3 eV": 9.2, "5 eV": 3.2}, "plasmonic_quality_−ε1/ε2_at_633_nm": 0.54, "colour_CIELAB": {"L*": 82, "a*": 2, "b*": -2, "C*": 3}, "sunlight_absorbed_by_an_opaque_piece_percent": 33, "daylight_through_a_10_nm_film_percent": 26, "width_of_hyperbolic_range_eV": 0.0, "absorption_of_a_small_sphere_in_water_um2_per_um3": {"400 to 700 nm": 18, "700 to 1350 nm": 4.6}, "mean_interband_ε2_from_800_to_2500_nm": 48}, "ground_state": {"method": "r²SCAN", "program": "dft", "energy_above_hull_meV_per_atom": 85, "magnetic_order": "none"}, "notes_on_the_results": {"notes": ["The free electrons' plasma energy is 3.45 eV (4.1 along a, 3.4 along b and 2.7 along c). The plasmon is given for light polarised along a, where the crystal conducts best. With the transitions between bands, the lowest plasmon lies at 11.98 eV, where that polarisation's ε₁ rises through zero and ε₂, with the free electrons' part, is 0.70.", "Up to 8 eV, the mean ε₂ of the transitions between bands has a local peak of 3.9 at 5.8 eV. For light polarised along a, the ε₂ of the transitions between bands is already over 1 at 0.3 eV, the lowest energy that is looked at, so no onset is given. A clear window, in which it stays under 1 just above the plasmon, is looked for only where the plasmon lies under 5 eV.", "At 633 nm, depending on the polarisation, it reflects 66% along a, 59% along b and 64% along c, a contrast of 7 points.", "Between 0.5 and 5 eV, a small sphere of it in water absorbs with its most prominent peak at 4.96 eV, where its cross-section for each volume is 143 μm² per μm³ and ε is −2.8 + 2.9i for the polarisation that absorbs most. The sphere's plasmon needs ε₁ near −3.5 and a small ε₂.", "From 0.33 eV to 0.57 eV, ε₁ is negative for one polarisation and positive for another. But to count as hyperbolic it has to be larger in size than ε₂ in both, and no such range is 0.05 eV wide. Within that stretch it comes nearest at 0.47 eV, where ε is −64 + 84i along a, −52 + 106i along b and 10 + 120i along c."]}, "run_times": {"this_property": ["r²SCAN single point with independent-particle optics (11 atoms, 288 k-points, 144-point k-mesh for the optics, 173 bands, k·p interpolation between the k-points): 1.8 min on 4 vCPUs (AMD EPYC)."]}}